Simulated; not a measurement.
{"formula": "LaEu2SnN", "space_group": "P4/mmm", "property": "electric field gradients and quadrupole couplings", "method": {"name": "r²SCAN+rVV10", "program": "dft", "known_error": "In our tests on 74 crystals, none a known magnet or with a U, 83 quadrupole couplings lay typically 10% from the measured ones, but small ones can be far off, and in four salts with nearly degenerate d orbitals Fe's Mössbauer splittings were mostly 1.6 to 3 times too large."}, "notes": ["The gradients are for atoms at rest. Vzz is the tensor's principal value of largest size. A coupling is the size of eQVzz/h, for the isotope's tabulated quadrupole moment Q (Stone, IAEA, INDC(NDS)-0833, 2021).", "Spin–orbit coupling is left out, which can move the gradients at and beside Eu and Sn. In our tests it moved some heavy elements' by next to nothing, and Bi's in Bi₂Se₃ by over half.", "We haven't compared a gradient at Eu with measurement, so the known error doesn't cover it.", "The gradients are those of the magnetic state, whose order, uneven filling of the orbitals or slight distortion can give a site a gradient or an asymmetry that the structure's symmetry forbids. Where it makes a site's atoms differ, the largest is given. An NQR line leaves out the hyperfine field of that order, which would split it.", "The remaining notes are on the crystal's structure and ground state.", "r²SCAN can make the volume of a compound of divalent Eu 5% too small. It also binds trivalent Eu too weakly, by about 0.6 eV for each Eu atom beyond its usual error, in our test against measurement."], "caution": "Some of these results are doubtful; see the notes after them.", "structure": {"cell": {"a": 5.033, "c": 5.057}, "sites": [["La", "1a", 0, 0, 0], ["Eu", "2e", 0, 0.5, 0.5], ["Sn", "1c", 0.5, 0.5, 0], ["N", "1b", 0, 0, 0.5]], "relaxed_in": "r²SCAN+rVV10", "starting_structure": "a guess, made by putting other elements into another crystal's structure, and relaxing or resizing it with learned potentials"}, "values": {"sites": {"La": {"Vzz_1e21_V_per_m2": -29.3, "asymmetry": 0.0, "isotope": "139La", "quadrupole_coupling_size_MHz": 146, "highest_NQR_line_MHz": 31.3}, "Eu": {"Vzz_1e21_V_per_m2": -34.0, "asymmetry": 0.07, "isotope": "151Eu", "quadrupole_coupling_size_MHz": 743, "highest_NQR_line_MHz": 223}, "Sn": {"Vzz_1e21_V_per_m2": -0.72, "asymmetry": 0.0}, "N": {"Vzz_1e21_V_per_m2": -1.24, "asymmetry": 0.0, "Vzz_axis": "along c (towards a neighbouring La)", "isotope": "14N", "quadrupole_coupling_size_MHz": 0.614, "highest_NQR_line_MHz": 0.461}}}, "ground_state": {"method": "r²SCAN+rVV10", "program": "dft", "energy_above_hull_meV_per_atom": 0, "magnetic_order": "ferromagnetic"}, "notes_on_the_results": {"notes": ["By Löwdin's projections, N's p orbital along the axis of Vzz holds 1.38 electrons, and the two across it 1.37 each on average. These counts move charge from anions to cations, so they compare only between sites with like neighbours, and to about 0.03 electron. In our tests an imbalance of under 0.2 electron followed the gradient poorly.", "At La, Eu and Sn, a coarser mesh of k-points may change the gradient by up to a quarter, or by 0.04 × 10²¹ V/m² where it is small.", "The remaining notes are on the crystal's structure and ground state.", "r²SCAN puts europium's filled 4f states too high, which often closes a gap, and then makes its magnetic order unreliable. In that functional the crystal's electrons nearly fill whole bands, so the real one may well be a semiconductor.", "Spin–orbit coupling takes the ground state's density of states at the Fermi level from 0.62 to 1.12 per eV per atom. So large a change may come from a sharp peak, and is then unreliable.", "r²SCAN+rVV10 can choose the wrong magnetic order in a metal."]}, "run_times": {"this_property": ["r²SCAN+rVV10 single point with electric field gradients, 2 runs (5 atoms, spin-polarised): 41 s (1,458 k-points) and 97 s (3,136 k-points) on 16 vCPUs (Intel Xeon).", "r²SCAN+rVV10 single point (5 atoms, 768 k-points, spin-polarised): 76 s on 4 vCPUs (Intel Xeon).", "Together these used 42 vCPU-minutes."]}}